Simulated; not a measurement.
{"formula": "SrLaInO4", "space_group": "Pca2_1", "property": "point defect", "of": {"defect": "Zr on La's site"}, "method": {"name": "r²SCAN supercell at one k-point, searched from several starting structures in PBEsol, relaxed in VASP, given its energies by single points in our DFT code, corrected for its size, and set against HSE06's band edges", "program": "VASP 6.6.1 for the supercells' structures, with our DFT code for their energies, our DFT code for the band edges and the permittivity, and pydefect 0.10.1 for the correction", "known_error": "Twenty donors' levels were 0.15 eV from measured ones on average, but the seven deeper than 0.1 eV were 0.4 off and the worst 1.4; formation energies were 0.5 eV off for Schottky and Frenkel pairs, nearly all in halides, and a like calculation of neutral oxygen vacancies was 0.8 eV off. All those tests but the oxygen vacancies' had VASP's energies for the supercells, and not our DFT code's. The cells weren't relaxed again in our DFT code, which would usually change the energies only slightly."}, "notes": ["Charges from +1 to −1 were calculated, in a supercell of 112 atoms whose images lie 11.9 Å apart. There, at one mean-value k-point, away from Γ, VASP relaxed eleven defect structures with PBEsol, and then, with r²SCAN, the best at each charge that the defect held. A relaxation stops, often at its first step in the second functional, once it is predicted to gain under 4 meV more in the first or 8 meV in the second, and that gain is counted. One that runs out of steps may have up to 50 meV left. The size correction (after Kumagai and Oba) uses a static permittivity of 17.6 to 17.9 by axis.", "Each charge's spin was chosen at a k-point that splits degenerate levels, and in PBEsol unless another came close there, so a higher one may be the true one. Only the nearest neighbours are listed, so longer bonds may be left out. HSE06 often makes so wide a gap too narrow, by a few tenths of an eV or, in the widest, by over 2 eV, so levels may lie further from one edge or both than is given, and one just inside the true gap may be missed. The edges' error also passes into the formation energies of charged states, and of those with a shallow or localised carrier.", "The remaining notes are on the crystal's structure and ground state.", "The gap in r²SCAN is typically 20 to 30% too narrow, by our tests."], "caution": "Some of these results are doubtful; see the notes after them.", "structure": {"cell": {"a": 12.557, "b": 5.945, "c": 5.86}, "sites": [["Sr", "4a", 0.1477, 0.2067, 0], ["La", "4a", 0.146, 0.6932, 0.4808], ["In", "4a", 0.0005, 0.2461, 0.4895], ["O", "4a", 0.0281, 0.46, 0.7804], ["O", "4a", 0.0324, 0.9511, 0.69], ["O", "4a", 0.1696, 0.3008, 0.4138], ["O", "4a", 0.1744, 0.7756, 0.0823]], "relaxed_in": "r²SCAN", "starting_structure": "a calculated one from the Materials Project"}, "values": {"host_band_gap_eV": 4.31, "stable_charges": [1, -1], "transition_levels": [{"charges": "+1/-1", "above_valence_band_eV": 4.02, "below_conduction_band_eV": 0.29}], "formation_energy_with_fermi_level_at_valence_band_top_eV": {"+1": -1.41, "-1": 6.62}, "formation_energy_with_fermi_level_in_mid_gap_eV": 0.74, "growth_for_these_energies": {"favours_the_defect": "most", "chemical_potentials_from_elements_at_0_K_eV": {"Zr": -5.51, "La": -4.33}, "in_equilibrium_with": ["the phases into which the crystal would decompose, in its place", "elemental In", "solid La₂O₃ from the Materials Project", "solid SrO from the Materials Project", "solid SrIn₂O₄ from the Materials Project", "solid SrZrO₃ from the Materials Project"]}}, "ground_state": {"method": "r²SCAN", "program": "our DFT code", "energy_above_hull_meV_per_atom": 35, "magnetic_order": "none"}, "notes_on_the_results": {"notes": ["Aligned by the mean electrostatic potential, HSE06's valence-band top lies 0.64 eV below r²SCAN's, and its conduction-band bottom 0.17 eV above r²SCAN's, whose gap is 3.50 eV with the supercell's settings. Unless it is said below, a deep level stays put while those edges move, so its depth changes by that edge's shift.", "The formation energies and levels are from single points in our DFT code with r²SCAN, at the same k-point, on the structures that VASP relaxed: the perfect cell's and the defect's at charges of +1 and −1, and also as the trapped electron distorts it. The elements' energies are our DFT code's too, as the chemical potentials are. The structures, the spins and the orbitals that decide which states count are VASP's. So are r²SCAN's own gap and band edges above.", "The level (+1/−1) takes more than one electron at once (negative U), and there the charge 0 lies 0.23 eV higher with its electron self-trapped (and its self-interaction taken out).", "At a charge of +1, it has 6 O at 2.06 to 2.33 Å, where La had 6 O at 2.38 to 2.68 Å. At a charge of −1, it has 6 O at 1.92 to 2.37 Å, where La had 6 O at 2.38 to 2.68 Å, and lies 0.3 Å off the site, and one O atom has moved 1.0 Å towards the defect's site.", "These energies put the crystal 35 meV per atom above its competing phases of other formulas, so it is taken as level with them, which narrows the chemical potentials' range or fixes them.", "Where Zr has a partly filled d or f shell, its levels are less sure, since r²SCAN misplaces such a shell. At a charge of −1 the extra electrons spread widely from each of the search's usual starting structures that settled in PBEsol, whose conduction band lies too low. So four distorted starting structures were relaxed again at a k-point where that band lies 0.65 eV higher. The lowest structure that kept those electrons localised was relaxed in r²SCAN at the usual k-point, and kept them there too.", "These further numbers aren't settled. The distortion that traps the electron costs 1.57 eV, so that its light would peak at 2.68 eV.", "With the Fermi level at the valence-band top, the formation energy is 2.84 eV at a charge of 0. By these runs that charge is never stable.", "O₂ is taken as no richer than at 1000 K and 1 bar, and all else is at 0 K. With the Fermi level less than 1.41 eV above the valence-band top its energy is below zero, so it would form until it had pushed the Fermi level back."]}, "run_times": {"this_property": ["Our DFT code, r²SCAN single point (28 atoms, 24 k-points): 27 s on 4 vCPUs (Intel Xeon 6975P-C).", "Our DFT code, HSE06 single point with band energies (28 atoms, 18 k-points, bands at 1 k-point): 2.5 min on 16 vCPUs (AMD EPYC).", "Our DFT code, r²SCAN single point with band energies (28 atoms, 75 k-points, bands at 4 k-points): 16 s on 4 vCPUs (AMD EPYC 9R05).", "Our DFT code, r²SCAN DFPT Γ-point phonons, permittivity and Born charges with their ground state (28 atoms, 24 k-points, further k-points of its own for the field's response): 7.1 min on 4 vCPUs (Intel Xeon 6975P-C).", "pydefect, finite-size charge corrections, 19 runs: 2 to 4 s each on 4 vCPUs, summing to 48 s.", "Our DFT code, r²SCAN single point, 4 runs (112 atoms, 1 k-point): from 42 s to 71 s (both of those: charged cell) on 4 vCPUs (Intel Xeon), summing to 3.8 min.", "Our DFT code, r²SCAN single point with band energies (28 atoms, 75 k-points, bands at 14 k-points): 69 s on 4 vCPUs (Intel Xeon).", "Its runs, timed or not, include those on the perfect crystal, and any on an element, but not those behind its hull of competing phases."]}}